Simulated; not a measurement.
{"title": "SiF₂ leaving (*Si)SiF₃, on Si(110), with one H on each top Si atom (after 2 HF)", "sort": "elimination of a divalent product", "process": "chemical etching, by neutral molecules or atoms in a vacuum, with no ions, light or solvent", "equation": "(*Si)SiF₃ → *SiF + SiF₂(g)", "notation": "A star marks an atom that is bound to the rest of the solid, a dot a dangling bond, and (g) one molecule or atom in the gas.", "surface": "Si(110), with one H on each top Si atom. On the reacting Si atom, F took the place of H. The surface had already been through (*Si)(*SiH)₂SiF + HF(g) → (*Si)(*SiH)SiF₂ + *SiH₂. Then came (*Si)(*SiH)SiF₂ + HF(g) → (*Si)SiF₃ + *SiH₂. Each earlier step gave the lowest such product that a search found, whatever its barrier.", "series": [{"series": "A surface atom hands back one end group and leaves with two (the atom's end groups: F₃; the atom's bonds to the solid: 1; the earlier steps: 2 × HF; the group that moves: F)", "what_changes": "the surface and its site", "here": "Si(110), with one H on each top Si atom; site 1; (*Si)SiF₃"}, {"series": "A surface atom hands back one end group and leaves with two (the surface: Si(110), with one H on each top Si atom; the site: 1; the atom's end groups: X₃; the atom's bonds to the solid: 1; the earlier steps: 2 × HX; the group that moves: X)", "what_changes": "the halogen X", "here": "F"}], "method": {"slab": "The slab was cut from the bulk crystal, with 5 atomic layers and an H-capped back. The lowest layer and its H are held. For this record DFT relaxed all but the 24 held atoms of the slab's 88 (Si₆₀H₂₅F₃), in a periodic cell of 11.53 by 10.87 Å at 90° (1.25 nm²) that is 25 Å high. The cell's sides and the held atoms' places were set beforehand, with our DFT code, another plane-wave PAW code.", "dft": "Plane-wave PAW DFT in VASP 6.6.1, with a cutoff of 500 eV, a 2×2 mesh of k-points shifted from Γ by 0.5 and 0.5 of a step, Gaussian smearing of 0.01 eV and a dipole correction. Each gas is one molecule in a box, at the same cutoff. The PAW datasets are VASP's F_GW_new, H_GW and Si, whose projectors are applied in real space on slabs. Structures were converged on r²SCAN+rVV10's own forces, to 0.03 eV/Å unless a doubt says otherwise, by our optimiser, in which a learned potential only chooses the next point. Each energy is then a single point from a fresh start, with its total moment held at a whole number. Where a closed shell on a slab had orbitals that polarise easily, or a narrow gap, a start with opposed moments was tried too, and a triplet if that won, if the gap was narrow or, in r²SCAN+rVV10, if one atom had filled and empty levels close together. A molecule with a small gap was tried at other total moments. Other methods began from r²SCAN+rVV10's moments, and on a slab kept an open shell's total. The lowest state is given, and that search can miss a lower one. The values in HSE06-D3(BJ), rev-vdW-DF2 and RPBE are such single points on r²SCAN+rVV10's structures, and not those methods' own minima or saddles. RPBE has no dispersion term, so can put a state that dispersion binds, as it does a large adsorbed molecule, far too high. Short launches in RPBE start each run, seed its spins, and print the charges of r²SCAN+rVV10's orbitals, which they then hold still. Their energies and forces, of which VASP can warn, aren't used. HSE06's exact exchange is on VASP's coarser grid (PRECFOCK = Fast), which by an estimate puts about 1% of such cases off by 0.02 to 0.05 eV, or over 10% of a small value.", "search": "Paths were searched with the potential PET-MAD (PET-MAD-S 1.6, learned from r²SCAN without spin), with D3(BJ) added. From 3 choices of reacting atoms it relaxed 112 poses with the bonds half made, tried to climb from 18 of them to saddles, and drove the bonds from 10 other starts, and found 7 paths, repeats included. 5 of the lowest paths were then tried in DFT. The record gives the lowest, preferring those without side reactions. Each saddle has a negative curvature in DFT, and was followed down on both sides. A lower path, or another reaction altogether, may exist. Beside those counts, a second search from 40 new starts, with another learned potential, offered DFT two further paths. The lowest product was also sought by a second search, from new starts.", "clusters": "A value “on a cluster” is the slab's in HSE06-D3(BJ), plus the named method's less HSE06-D3(BJ)'s on H9F3Si5, which is cut from each structure around the reacting atoms, with H on its 9 cut bonds. A gas is its own cluster. Those runs are PySCF's, all-electron and scalar-relativistic (X2C), with density fitting and no counterpoise correction. The functionals are in x2c-TZVPPall with added diffuse functions, and the VV10 and rVV10 terms are evaluated on densities that were converged without them. CCSD(T) is on restricted Hartree–Fock orbitals in x2c-TZVPPall, with a frozen core, and without the empty natural orbitals that MP2 and HSE06 hardly fill. MP2 adds those orbitals and the step to x2c-QZVPPall with diffuse functions, without extrapolating. Whatever the cluster leaves out, such as most of a molecule's binding by dispersion, stays the hybrid's. As a test of the cut, the change from r²SCAN+rVV10 to HSE06-D3(BJ) in the barrier differs by 0.02 eV between cluster and slab, or 1% of that value. In six steps of deposition, ωB97M-V's values on a cluster lay a mean 0.07 eV (6%) from its values on the whole slab in our DFT code, mostly binding more, and 0.19 eV (25%) for one adsorption.", "zero_point_terms": "They are harmonic, from the vibrations of 8 atoms at and around the reacting bonds, with all the others held. DFT's are from central differences of 0.03 Å, which soften the turning of an X–H, so that a free H₂'s or HF's reads up to about 200i cm⁻¹. "}, "known_errors": ["Against seven measured activation energies of eliminations from silanes, halodisilanes and germanes in the gas, r²SCAN+rVV10 with zero-point terms was off by 0.18 eV on average (8%), and missed our mark on the changes between like reactions (0.28 eV off, or about 100% of their mean size). On those molecules ωB97M-V (7%) and CCSD(T) (5%) met our marks. Taking SiF₂, SiCl₂, GeCl₂ or GeBr₂ out of a whole dimer on a perfect (100) terrace needed about twice the energy that their measured desorption temperatures imply (2.1 eV or 93% more, for an assumed prefactor of 10¹⁴ per second), which missed our mark, so a real face probably loses them by another route. These checks, and any counts of repeated searches, are from calculations in our DFT code, another code. The quickest 26 of 28 steps that were searched afresh in both codes had the same sort of outcome, though in one a search found only a part of the path. Their r²SCAN+rVV10 barriers and other energies differed by a mean 0.018 eV (under 2%), and by at most 0.05 eV but for two reaction energies (0.13 and 0.28 eV), whose searches probably found different products. The other 2 weren't compared.", "In a random 44 steps with a whole barrier, a harder search from another seed moved that by a mean 0.04 eV (3%), and lowered no highest saddle by over 0.05 eV, but in two it found only a barrier 0.3 or 0.5 eV (5 or 48%) higher. Of eight with a partial or stray path, it lowered one by 1.05 eV (75% of those barriers' mean). Of 11 with no barrier, it gave a saddle in one. ", "Energies are electronic ones, extrapolated to no smearing, with no zero-point, thermal or entropy terms and no spin–orbit coupling. They hold for this slab and coverage, and the slab's size wasn't varied for this case.", "A surface that earlier steps prepared may not be in its lowest form. ", "The earlier steps leave the group in a pit, where its neighbours' new atoms can press on it, and its leaving relieves that strain. "], "doubts": ["Some of these results are doubtful; see the notes after them."], "reacting_bonds": {"mechanism_searched": "The reacting Si atom hands F to the Si atom below it, and leaves.", "site_and_mechanism": "directly", "bonds_to_form": ["Si46–F85"], "bonds_to_break": ["Si49–F85", "Si49–Si46"]}, "outcome": "One saddle was found on the path.", "values": [{"quantity": "barrier", "definition": "The energy of the saddle less that of the surface before the step.", "eV": {"r²SCAN+rVV10": 1.85, "CCSD(T) on a cluster": 1.97, "HSE06-D3(BJ)": 1.88, "rev-vdW-DF2": 1.52, "RPBE": 1.51, "ωB97M-V on a cluster": 1.71}, "agreement": "The slab's 3 methods with dispersion span 0.36 eV, or 19% of r²SCAN+rVV10's value.", "zero_point_term_to_add_eV": {"r²SCAN+rVV10": -0.06}}, {"quantity": "reverse barrier", "definition": "The energy of the saddle less that of the path's end.", "eV": {"r²SCAN+rVV10": 1.07, "CCSD(T) on a cluster": 1.35, "HSE06-D3(BJ)": 1.13, "rev-vdW-DF2": 1.11, "RPBE": 1.69, "ωB97M-V on a cluster": 1.29}, "agreement": "The slab's 3 methods with dispersion span 0.06 eV, or 6% of r²SCAN+rVV10's value.", "zero_point_term_to_add_eV": {"r²SCAN+rVV10": 0.01}}, {"quantity": "reaction energy", "definition": "The energy of the products apart less that of the surface before the step. It's negative where the step releases energy. The surface after was relaxed from this path's end, and may not be in its lowest form.", "eV": {"r²SCAN+rVV10": 1.09, "CCSD(T) on a cluster": 0.95, "HSE06-D3(BJ)": 1.1, "rev-vdW-DF2": 0.68, "RPBE": -0.28, "ωB97M-V on a cluster": 0.76}, "agreement": "The slab's 3 methods with dispersion agree on the sign, and span 0.42 eV, or 39% of r²SCAN+rVV10's value. RPBE, without dispersion, has the opposite sign to r²SCAN+rVV10.", "zero_point_term_to_add_eV": {"r²SCAN+rVV10": -0.09}}, {"quantity": "reaction energy before anything leaves", "definition": "The energy of the path's end less that of the surface before the step.", "eV": {"r²SCAN+rVV10": 0.77, "CCSD(T) on a cluster": 0.62, "HSE06-D3(BJ)": 0.75, "rev-vdW-DF2": 0.4, "RPBE": -0.18, "ωB97M-V on a cluster": 0.42}, "agreement": "The slab's 3 methods with dispersion agree on the sign, and span 0.37 eV, or 48% of r²SCAN+rVV10's value. RPBE, without dispersion, has the opposite sign to r²SCAN+rVV10.", "zero_point_term_to_add_eV": {"r²SCAN+rVV10": -0.07}}, {"quantity": "desorption energy of what leaves", "definition": "The energy of the products apart less that of the path's end. It includes the surface's relaxation afterwards, and no barrier to it was searched for.", "eV": {"r²SCAN+rVV10": 0.31, "CCSD(T) on a cluster": 0.33, "HSE06-D3(BJ)": 0.35, "rev-vdW-DF2": 0.28, "RPBE": -0.1, "ωB97M-V on a cluster": 0.34}, "agreement": "The slab's 3 methods with dispersion agree on the sign, and span 0.07 eV, or 23% of r²SCAN+rVV10's value. RPBE, without dispersion, has the opposite sign to r²SCAN+rVV10.", "zero_point_term_to_add_eV": {"r²SCAN+rVV10": -0.02}}], "rate_constants": {"about": "log₁₀ of rates in s⁻¹ over one saddle at one site, by harmonic transition-state theory. Each takes its method's energies, and r²SCAN+rVV10's quantum vibrations of the atoms that the zero-point terms cover, with those under 50 cm⁻¹ raised to that. The spread is that of the methods with dispersion. It isn't the whole error, since tunnelling, other paths, anharmonic motion and the other atoms' entropy are left out. None is given where a barrier is too low for the theory, or from a molecule that the method binds by under 3kT. They haven't been checked against measurements, and aren't rates of growth or etching.", "tables": [{"of": "From the surface before the step over the saddle.", "rates": [{"celsius": 25, "log10_per_second": {"r²SCAN+rVV10": -17.2, "CCSD(T) on a cluster": -19.3, "HSE06-D3(BJ)": -17.7, "rev-vdW-DF2": -11.6, "RPBE": -11.5, "ωB97M-V on a cluster": -14.8}, "spread_in_decades": 7.7}, {"celsius": 250, "log10_per_second": {"r²SCAN+rVV10": -4.0, "CCSD(T) on a cluster": -5.2, "HSE06-D3(BJ)": -4.3, "rev-vdW-DF2": -0.8, "RPBE": -0.8, "ωB97M-V on a cluster": -2.6}, "spread_in_decades": 4.4}, {"celsius": 600, "log10_per_second": {"r²SCAN+rVV10": 3.1, "CCSD(T) on a cluster": 2.4, "HSE06-D3(BJ)": 2.9, "rev-vdW-DF2": 5.0, "RPBE": 5.0, "ωB97M-V on a cluster": 3.9}, "spread_in_decades": 2.6}]}, {"of": "Backwards from the path's end over the saddle.", "rates": [{"celsius": 25, "log10_per_second": {"r²SCAN+rVV10": -7.0, "CCSD(T) on a cluster": -11.7, "HSE06-D3(BJ)": -7.9, "rev-vdW-DF2": -7.7, "RPBE": null, "ωB97M-V on a cluster": -10.6}, "spread_in_decades": 4.7}, {"celsius": 250, "log10_per_second": {"r²SCAN+rVV10": 0.7, "CCSD(T) on a cluster": -1.9, "HSE06-D3(BJ)": 0.2, "rev-vdW-DF2": 0.3, "RPBE": null, "ωB97M-V on a cluster": -1.3}, "spread_in_decades": 2.6}, {"celsius": 600, "log10_per_second": {"r²SCAN+rVV10": 4.9, "CCSD(T) on a cluster": 3.3, "HSE06-D3(BJ)": 4.5, "rev-vdW-DF2": 4.6, "RPBE": null, "ωB97M-V on a cluster": 3.6}, "spread_in_decades": 1.6}]}]}, "notes": ["A separate search over sites and conformers found no product of this equation alone that lies more than 0.05 eV below this path's."], "states": {"about": "All of these are r²SCAN+rVV10's, unless a key names another method. An atom's number is its place in the cell, and a bonded neighbour is any atom within about 1.3 times the sum of the covalent radii, which at a saddle can be a mere contact. Energies count from the surface before the step, with any arriving gas far away. An imaginary wavenumber is from DFT's curvature along a direction that the optimiser's model gave, so its size is roughly a lower limit. A slab's gap and edges are those of the whole thin slab at its k-points, surface states and underside included, so they aren't the material's own. Those points omit Γ, so they can overstate even the slab's gap, and serve only to compare states. Where a molecule has no bound empty level, its LUMO is a state of its box. The dipole is the whole cell's, and is positive where its positive end is on top. Bader's charges are left out where their basins were doubtful, and on a slab with covalent bonds between like atoms, where their signs can mislead. Hirshfeld's are on another scale, and are usually several times smaller. ", "in_order": [{"state": "the surface before the step", "is": "a minimum", "energy_eV": 0.0, "lengths_Å": {"Si46–F85": 3.41, "Si49–F85": 1.59, "Si49–Si46": 2.4}, "bonded_neighbours_Å": {"Si46": "Si37 2.35, Si39 2.36, Si49 2.40, Si28 2.44", "Si49": "F85 1.59, F87 1.59, F84 1.59, Si46 2.40", "F85": "Si49 1.59"}, "hirshfeld_charges_e": {"Si46": 0.02, "Si49": 0.47, "F85": -0.15}, "gap_eV": {"r²SCAN+rVV10": 2.06, "HSE06-D3(BJ)": 2.5}, "band_edges_from_the_vacuum_eV": {"r²SCAN+rVV10": {"highest_filled": -5.54, "lowest_empty": -3.48}, "HSE06-D3(BJ)": {"highest_filled": -5.8, "lowest_empty": -3.3}}, "dipole_e_Å": -0.18}, {"state": "the path's start", "is": "a minimum", "energy_eV": 0.0, "lengths_Å": {"Si46–F85": 3.39, "Si49–F85": 1.59, "Si49–Si46": 2.4}}, {"state": "the saddle", "is": "a saddle", "energy_eV": 1.85, "lengths_Å": {"Si46–F85": 2.07, "Si49–F85": 1.77, "Si49–Si46": 2.77}, "angles_deg": {"Si49–F85–Si46": 92, "Si49–Si46–F85": 40}, "imaginary_wavenumber_per_cm": 238, "bonded_neighbours_Å": {"Si46": "F85 2.07, Si39 2.33, Si37 2.34, Si28 2.38", "Si49": "F87 1.61, F84 1.61, F85 1.77", "F85": "Si49 1.77, Si46 2.07"}, "hirshfeld_charges_e": {"Si46": 0.12, "Si49": 0.35, "F85": -0.11}, "gap_eV": {"r²SCAN+rVV10": 1.68, "HSE06-D3(BJ)": 2.13}, "dipole_e_Å": -0.27}, {"state": "the path's end", "is": "a minimum", "energy_eV": 0.77, "lengths_Å": {"Si46–F85": 1.62, "Si49–F85": 3.76, "Si49–Si46": 5.24}, "bonded_neighbours_Å": {"Si46": "F85 1.62, Si39 2.34, Si37 2.34, Si28 2.34", "Si49": "F87 1.61, F84 1.61", "F85": "Si46 1.62"}, "hirshfeld_charges_e": {"Si46": 0.16, "Si49": 0.37, "F85": -0.16}, "gap_eV": {"r²SCAN+rVV10": 2.08, "HSE06-D3(BJ)": 2.52}, "dipole_e_Å": -0.2}, {"state": "the surface after the step", "is": "a minimum", "lengths_Å": {"Si46–F85": 1.63}, "bonded_neighbours_Å": {"Si46": "F85 1.63, Si39 2.34, Si37 2.34, Si28 2.34", "F85": "Si46 1.63"}, "hirshfeld_charges_e": {"Si46": 0.16, "F85": -0.16}, "gap_eV": {"r²SCAN+rVV10": 2.09, "HSE06-D3(BJ)": 2.53}, "band_edges_from_the_vacuum_eV": {"r²SCAN+rVV10": {"highest_filled": -5.4, "lowest_empty": -3.31}, "HSE06-D3(BJ)": {"highest_filled": -5.64, "lowest_empty": -3.11}}, "dipole_e_Å": -0.06}, {"state": "the leaving gas", "is": "a molecule of SiF₂", "bonded_neighbours_Å": {"Si49": "F87 1.60, F84 1.60"}, "hirshfeld_charges_e": {"Si49": 0.41}, "homo_lumo_gap_eV": {"r²SCAN+rVV10": 4.47, "HSE06-D3(BJ)": 5.39}}]}, "structures": {"about": "Positions in Å of the reacting groups and the atoms that hold them, with the vacuum along +z. The minima and saddles are r²SCAN+rVV10's. The slab is periodic in its plane, so two bonded atoms may be printed a cell apart.", "the path's start": "Si28 5.77 4.06 11.21; Si37 3.80 1.28 13.01; Si39 7.72 1.27 13.00; Si46 5.75 2.58 13.15; Si49 5.65 2.86 15.54; F84 5.91 1.41 16.15; F85 4.19 3.14 16.11; F87 6.62 3.73 16.44", "the saddle": "Si28 5.77 4.09 11.13; Si37 3.78 1.29 12.97; Si39 7.71 1.27 12.97; Si46 5.76 2.53 12.93; Si49 6.41 2.96 15.59; F84 5.67 1.71 16.29; F85 5.02 3.48 14.61; F87 6.36 3.95 16.85", "the path's end": "Si28 5.76 4.08 11.03; Si37 3.83 1.33 12.95; Si39 7.71 1.32 12.94; Si46 5.77 2.63 12.87; Si49 6.83 4.18 17.76; F84 6.10 2.92 17.08; F85 5.80 3.56 14.20; F87 5.55 5.06 18.17"}, "notes_on_the_results": {"doubts": ["Another proposed path, which might be lower, came to nothing in DFT. It reacted in another way first."]}, "run_times": ["search for the lowest product with the learned potential PET-MAD and D3(BJ), 3 runs (86 to 88 atoms): 189 to 248 s each on 16 vCPUs (AMD EPYC, Intel Xeon).", "relaxations with the learned potential PET-MAD and D3(BJ) (88 atoms): 217 s on 8 vCPUs (AMD EPYC).", "search for the step's paths with the learned potential PET-MAD and D3(BJ) (88 atoms): 1,321 s on 16 vCPUs (AMD EPYC).", "starts for a second search with the learned potential PET-MAD and D3(BJ) (88 atoms): 357 s on 8 vCPUs (AMD EPYC).", "searches for saddles and their ends with a learned potential, and not DFT (88 atoms): 70 s on one shared H100.", "single points on a second search's paths with the learned potential PET-MAD and D3(BJ) (88 atoms): 30 s on 4 vCPUs (Intel Xeon).", "first guesses at the step's saddles with the learned potential PET-MAD and D3(BJ) (88 atoms): 251 s on 16 vCPUs (AMD EPYC).", "relaxations with a learned potential, and not DFT (85 atoms): 10 s on one shared H100.", "checks of the proposed structures with the learned potential PET-MAD and D3(BJ) (88 atoms): 33 s on 8 vCPUs (AMD EPYC).", "single points of a molecule or a capped cluster in HSE06-D3(BJ), ωB97M-V, r²SCAN+rVV10, in a triple-zeta basis, in PySCF, 5 runs (3 to 17 atoms): 17 to 176 s each on 8 vCPUs (AMD EPYC, Intel Xeon).", "CCSD(T) of a molecule or a capped cluster in a triple-zeta basis, with MP2 in a quadruple-zeta one, in PySCF, 3 runs (17 atoms): 321 to 662 s each on 16 vCPUs (AMD EPYC, Intel Xeon).", "CCSD(T) of a molecule or a capped cluster in a triple-zeta basis, with MP2 in a quadruple-zeta one, in PySCF, 2 runs (3 to 14 atoms): 20 to 77 s each on 8 vCPUs (Intel Xeon)."]}